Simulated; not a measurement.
{"molecule": "Cu(hfac)", "what": "The cross section and rate for the ionisation of (hexafluoroacetylacetonato)copper by electrons, with its polarisability, in the gas", "formula": "C5HCuF6O2", "ligands": {"hfac": "hexafluoroacetylacetonato"}, "about": "Each species is calculated as one molecule in vacuum, in its lowest form found. Molecules are chosen to fill series, and some have never been made.", "series": ["The ions of M(hfac), in the gas", "The ions of CuX, in the gas"], "method": {"structure": "The lowest form found of the neutral, a singlet, from starts that the learned potential OrbMol-v2 proposed. It was relaxed in ωB97X-D3(BJ), in PySCF.", "cross_section": "The binary-encounter-Bethe (BEB) model of Kim and Rudd (Phys. Rev. A 50, 3954), a formula with no fitted constant, on the binding and kinetic energies of Hartree–Fock orbitals from PySCF 2.15.1. Those are in def2-TZVP. The level with the largest share (97%) of the orbital that ωB97X-D3(BJ)'s ion lacks is moved to ωB97M-V's vertical ionisation energy, as is any that lies above that, and the others keep Hartree–Fock's energies, which are often too deep. The rates depend strongly on those levels, so they're rougher than the peak. It's the total over all the ions that a collision gives, but leaves out excitation followed by autoionisation. Orbitals of like energies are listed together. Atoms beyond Ne have that basis uncontracted, and SBKJC core potentials, after Huo and Kim (Chem. Phys. Lett. 319, 576). Ionisation from those cores is left out.", "on_G₀W₀'s_levels": "The same sum, on ωB97X-D3(BJ)'s orbitals in that basis, with their binding energies from PySCF's G₀W₀ (density-fitted, by analytic continuation), and with no level moved. Each estimates a band of the photoelectron spectrum, without spin–orbit coupling, though beyond about 20 eV a real band often breaks up into satellites. Levels that DFT puts deeper than 40 eV only keep DFT's energies, and are marked so. A level's make-up is Löwdin's, in the free atoms' orbitals.", "dipole_and_polarisability": "ωB97M-V without its VV10 term, in PySCF, with all electrons in x2c-TZVPPall and diffuse functions. The polarisability is the electronic part alone, from the dipole in small static fields."}, "checks_against_measurements": ["On 1 measured peak cross section of a transition metal's compound, BEB on Hartree–Fock's levels is off by 0.30 Å² (2.0%), but that is too few to judge. BEB on G₀W₀'s levels is off by 9.7%.", "The rates, and the cross sections away from the peak, aren't checked.", "On 23 measured first photoelectron bands of transition metals' compounds (mostly closed shells), G₀W₀ is off by a mean of 0.25 eV (2.6%) and at most 0.7 eV, which passes the limit of 5% that was set beforehand. Their deeper levels aren't checked.", "On 16 measured polarisabilities (of hydrides, halides, three metallocenes and OsO4), ωB97M-V is off by a mean of 0.31 Å³ (3.6%), which passes the limit of 6% that was set beforehand, as do its trends. It had no case like this one, so this counts as unchecked."], "doubts": ["Some of these results are doubtful; see the notes after them."], "vertical_ionisation_energy_eV": {"ωB97M-V": 9.32, "PBE0-D3(BJ)": 9.04, "r²SCAN-D4": 8.71, "B2GP-PLYP-D3(BJ)": 10.08}, "Hartree–Fock_orbitals_[binding_eV,kinetic_eV,electrons]": [[10.2, 42.2, 2], [11.6, 148.3, 2, "moved to the ionisation energy"], [13.2, 187.0, 2], [13.6, 220.7, 4], [14.0, 241.6, 2], [14.6, 154.2, 4], [15.8, 87.3, 2], [16.4, 60.8, 4], [17.2, 75.8, 2], [17.9, 94.6, 4], [18.3, 76.7, 4], [18.3, 89.6, 6], [19.0, 76.3, 2], [19.5, 83.8, 6], [19.8, 78.4, 2], [20.7, 63.3, 2], [21.2, 65.5, 2], [22.6, 74.9, 8], [23.6, 60.3, 2], [24.8, 67.7, 2], [27.0, 69.3, 2], [28.2, 64.5, 2], [29.9, 49.7, 2], [38.6, 70.8, 4], [44.7, 105.1, 8], [47.3, 91.1, 4], [92.5, 137.0, 6], [141.1, 71.9, 2], [308.6, 436.0, 6], [313.5, 436.5, 4], [560.2, 794.4, 4], [717.0, 1013.4, 12]], "BEB_cross_section_Å²": {"10 eV": 0.032, "12 eV": 0.336, "15 eV": 0.899, "20 eV": 2.6, "30 eV": 7.56, "50 eV": 13.7, "70 eV": 16.4, "100 eV": 17.8, "200 eV": 16.7, "500 eV": 11.4, "1000 eV": 7.38}, "its_peak": {"eV": 118, "Å²": 18.0}, "BEB_rate_coefficient_for_Maxwellian_electrons_m³_per_s": {"kT = 2 eV": {"value": 1.7e-16, "with_the_methods'_highest_and_lowest_ionisation_energies": [1.5e-16, 2e-16]}, "kT = 3 eV": {"value": 1.5e-15, "with_the_methods'_highest_and_lowest_ionisation_energies": [1.3e-15, 1.6e-15]}, "kT = 5 eV": {"value": 1.1e-14, "with_the_methods'_highest_and_lowest_ionisation_energies": [1.1e-14, 1.2e-14]}, "kT = 10 eV": {"value": 7.6e-14, "with_the_methods'_highest_and_lowest_ionisation_energies": [7.4e-14, 7.7e-14]}}, "on_G₀W₀'s_levels": {"G₀W₀_levels_[binding_eV,kinetic_eV,electrons,make-up]": [[9.3, 193.2, 2, "58% Cu 3d, 32% O 2p"], [9.7, 62.5, 2, "51% C 2p, 39% O 2p"], [10.4, 243.6, 4, "92% Cu 3d"], [10.7, 240.5, 2, "90% Cu 3d"], [10.9, 237.2, 2, "91% Cu 3d"], [12.1, 126.5, 2, "33% Cu 3d, 26% O 2p"], [12.4, 83.5, 2, "55% O 2p"], [14.2, 71.9, 2, "53% O 2p, 23% F 2p"], [14.7, 70.8, 2, "44% F 2p, 24% C 2p"], [15.1, 79.9, 4, "58% F 2p, 24% O 2p"], [15.4, 96.0, 4, "99% F 2p"], [15.9, 68.7, 2, "53% F 2p, 25% C 2p"], [16.0, 87.1, 6, "86% F 2p"], [16.4, 67.8, 2, "55% F 2p"], [16.9, 85.1, 2, "92% F 2p"], [17.0, 78.8, 6, "83% F 2p"], [17.2, 67.0, 2, "50% O 2p, 22% C 2p"], [18.3, 59.0, 2, "39% O 2p"], [18.6, 61.9, 2, "40% C 2p, 37% F 2p"], [20.4, 76.0, 8, "71% F 2p"], [21.0, 60.1, 2, "43% F 2p, 39% C 2p"], [22.1, 71.0, 2, "47% F 2p, 24% C 2p"], [23.7, 71.2, 2, "36% F 2p, 22% C 2s"], [24.6, 65.0, 2, "30% C 2p, 26% C 2s"], [25.6, 50.6, 2, "48% C 2s, 31% C 2p"], [32.7, 71.8, 4, "57% O 2s"], [38.3, 105.4, 8, "82% F 2s"], [41.0, 89.4, 4, "68% F 2s, 20% C 2s"], [79.2, 136.8, 6, "100% Cu 3p", "DFT's"], [123.0, 71.8, 2, "100% Cu 3s", "DFT's"], [282.2, 435.4, 6, "99% C 1s", "DFT's"], [286.8, 435.9, 4, "100% C 1s", "DFT's"], [524.0, 793.8, 4, "100% O 1s", "DFT's"], [675.0, 1012.8, 12, "100% F 1s", "DFT's"]], "BEB_cross_section_Å²": {"10 eV": 0.0468, "12 eV": 0.446, "15 eV": 1.36, "20 eV": 4.35, "30 eV": 10.7, "50 eV": 17.7, "70 eV": 20.6, "100 eV": 21.9, "200 eV": 20.2, "500 eV": 13.5, "1000 eV": 8.71}, "its_peak": {"eV": 111, "Å²": 22.0}, "BEB_rate_coefficient_for_Maxwellian_electrons_m³_per_s": {"kT = 2 eV": 2.6e-16, "kT = 3 eV": 2.2e-15, "kT = 5 eV": 1.7e-14, "kT = 10 eV": 1.1e-13}, "agreement": "Its first level, at 9.32 eV, is within 1% of ωB97M-V's vertical ionisation energy. Its peak is 22% above that on Hartree–Fock's levels, and its rate at kT = 3 eV is 54% above theirs."}, "in_ωB97M-V": {"dipole_moment_D": 2.86, "mean_polarisability_Å³": 14.0}, "atoms_in_ωB97X-D3(BJ)_Å": "Cu 0.000 0.000 0.000; F -3.044 2.154 3.500; C -1.851 1.552 3.366; F -1.841 0.479 4.173; F -0.911 2.407 3.795; C -1.546 1.113 1.910; O -0.406 0.586 1.802; C -2.540 1.335 0.938; C -2.474 0.989 -0.426; C -3.708 1.304 -1.310; F -4.222 0.160 -1.790; F -3.345 2.068 -2.351; F -4.684 1.947 -0.650; O -1.551 0.433 -1.079; H -3.454 1.816 1.275", "notes_on_the_results": {"doubts": ["The double hybrid lies 0.76 eV outside the other functionals' range for the vertical ionisation energy. Either side may be wrong, as where one determinant describes a species badly."]}, "run_times": ["ωB97X-D3(BJ) relaxations of a neutral species, with its vibrations, and its single points in four functionals and with spin–orbit coupling, and its ions at that structure, its Hartree–Fock orbitals and its dipole in small fields, in PySCF (15 atoms): 1,497 s on 16 vCPUs (AMD EPYC).", "ωB97X-D3(BJ) single points of a neutral and its cation, with the neutral's Hartree–Fock orbitals and G0W0 levels, in PySCF (15 atoms): 574 s on 16 vCPUs (Intel Xeon)."]}